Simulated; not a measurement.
{"series": "Ta adatoms on Cu(100), under strain", "what_changes": "the biaxial strain", "about": "These values are gathered from the members' own records, and the series may have further members that aren't given here. A pair of members is compared in the methods that have both. The methods disagree on it if two put it in opposite orders, each by more than any stated margin, and it's otherwise too close to tell if one is within that margin. Signs are counted likewise. A percentage is null where the mean size is within the margin. Agreement between methods doesn't show that they're right.", "quantities": [{"quantity": "barrier for hopping, in the easiest direction, in eV", "methods_and_checks": [{"for": ["3% of biaxial compression", "1.5% of biaxial compression", "1.5% of biaxial tension", "3% of biaxial tension"], "about": "Plane-wave PAW in the DFT code. Sites and paths were searched on a learned potential that was corrected to each member's first method, and were converged in every semilocal one, while any hybrid's values are single points. A barrier for hopping is the highest saddle on the lowest route that was found from the adatom's lowest site to a copy of it, less that site's energy. On flat faces, mostly of metals, r²SCAN+rVV10's barriers have a median error of 26% against 87 measurements, which misses our mark of 20%. No strained, capped, alloyed or partly covered metal was among them."}, {"for": ["no strain"], "about": "Plane-wave PAW in the DFT code. Sites and paths were searched on a learned potential that was corrected to each member's first method, and were converged in every semilocal one, while any hybrid's values are single points. A barrier for hopping is the highest saddle on the lowest route that was found from the adatom's lowest site to a copy of it, less that site's energy. On flat faces, mostly of metals, r²SCAN+rVV10's barriers have a median error of 26% against 87 measurements, which misses our mark of 20%."}], "members": [{"member": "3% of biaxial compression", "note": "Its own record lists a doubt.", "r²SCAN+rVV10": 0.675, "PBEsol": 0.775, "RPBE": 0.69}, {"member": "1.5% of biaxial compression", "note": "Its own record lists a doubt.", "r²SCAN+rVV10": 0.725, "PBEsol": 0.798, "RPBE": 0.719}, {"member": "no strain", "note": "Its own record lists a doubt.", "r²SCAN+rVV10": 0.738, "PBEsol": 0.803, "RPBE": 0.719}, {"member": "1.5% of biaxial tension", "note": "Its own record lists a doubt.", "r²SCAN+rVV10": 0.721, "PBEsol": 0.81, "RPBE": 0.695}, {"member": "3% of biaxial tension", "note": "Its own record lists a doubt, and the adatom is only metastable on the surface. A rearranged structure has an adsorption energy of -6.18 eV in r²SCAN+rVV10.", "r²SCAN+rVV10": 0.706, "PBEsol": 0.821, "RPBE": 0.694}], "agreement": {"margin": 0.02, "all methods": {"on_each_member's_sign": {"agree": 5, "disagree": 0}, "on_each_pair's_order": {"agree": 2, "disagree": 1, "too_close_to_tell": 7}}, "PBEsol against r²SCAN+rVV10": {"on_each_member's_sign": {"agree": 5, "disagree": 0}, "on_each_pair's_order": {"agree": 4, "disagree": 0, "too_close_to_tell": 6}, "mean_difference": 0.0884, "mean_absolute_difference_as_percent_of_the_mean_size": 12.4, "mean_absolute_difference_in_changes_between_members_as_percent_of_their_mean_size": 87.6}, "RPBE against r²SCAN+rVV10": {"on_each_member's_sign": {"agree": 5, "disagree": 0}, "on_each_pair's_order": {"agree": 3, "disagree": 0, "too_close_to_tell": 7}, "mean_difference": -0.0096, "mean_absolute_difference_as_percent_of_the_mean_size": 2.2, "mean_absolute_difference_in_changes_between_members_as_percent_of_their_mean_size": 65.5}}}, {"quantity": "adsorption energy, in eV", "methods_and_checks": ["Plane-wave PAW in the DFT code. Sites and paths were searched on a learned potential that was corrected to each member's first method, and were converged in every semilocal one, while any hybrid's values are single points. An adsorption energy is from the clean slab and the free atom, and is negative where the atom binds. Against 26 measured adsorption energies of metal atoms, nearly all on metals, r²SCAN+rVV10's median error is 26% (0.53 eV; always guessing the measured median gives 15%), and it binds too strongly in 21. That misses our mark of 10%."], "members": [{"member": "3% of biaxial compression", "note": "Its own record lists a doubt.", "r²SCAN+rVV10": -4.55, "PBEsol": -5.209, "RPBE": -3.84}, {"member": "1.5% of biaxial compression", "note": "Its own record lists a doubt.", "r²SCAN+rVV10": -4.597, "PBEsol": -5.256, "RPBE": -3.822}, {"member": "no strain", "note": "Its own record lists a doubt.", "r²SCAN+rVV10": -4.597, "PBEsol": -5.259, "RPBE": -3.815}, {"member": "1.5% of biaxial tension", "note": "Its own record lists a doubt.", "r²SCAN+rVV10": -4.633, "PBEsol": -5.305, "RPBE": -3.854}, {"member": "3% of biaxial tension", "note": "Its own record lists a doubt, and the adatom is only metastable on the surface. A rearranged structure has an adsorption energy of -6.18 eV in r²SCAN+rVV10.", "r²SCAN+rVV10": -4.697, "PBEsol": -5.41, "RPBE": -3.955}], "agreement": {"margin": 0.02, "all methods": {"on_each_member's_sign": {"agree": 5, "disagree": 0}, "on_each_pair's_order": {"agree": 6, "disagree": 1, "too_close_to_tell": 3}}, "PBEsol against r²SCAN+rVV10": {"on_each_member's_sign": {"agree": 5, "disagree": 0}, "on_each_pair's_order": {"agree": 9, "disagree": 0, "too_close_to_tell": 1}, "mean_difference": -0.673, "mean_absolute_difference_as_percent_of_the_mean_size": 14.6, "mean_absolute_difference_in_changes_between_members_as_percent_of_their_mean_size": 36.7}, "RPBE against r²SCAN+rVV10": {"on_each_member's_sign": {"agree": 5, "disagree": 0}, "on_each_pair's_order": {"agree": 6, "disagree": 1, "too_close_to_tell": 3}, "mean_difference": 0.758, "mean_absolute_difference_as_percent_of_the_mean_size": 16.4, "mean_absolute_difference_in_changes_between_members_as_percent_of_their_mean_size": 54.8}}}, {"quantity": "barrier for exchange with a surface atom, in eV", "methods_and_checks": [{"for": ["no strain"], "about": "Plane-wave PAW in the DFT code. Sites and paths were searched on a learned potential that was corrected to each member's first method, and were converged in every semilocal one, while any hybrid's values are single points. In an exchange the adatom takes a surface atom's place, and that atom becomes the adatom. On flat faces, mostly of metals, r²SCAN+rVV10's barriers have a median error of 26% against 87 measurements, which misses our mark of 20%."}, {"for": ["1.5% of biaxial tension", "3% of biaxial tension"], "about": "Plane-wave PAW in the DFT code. Sites and paths were searched on a learned potential that was corrected to each member's first method, and were converged in every semilocal one, while any hybrid's values are single points. In an exchange the adatom takes a surface atom's place, and that atom becomes the adatom. On flat faces, mostly of metals, r²SCAN+rVV10's barriers have a median error of 26% against 87 measurements, which misses our mark of 20%. No strained, capped, alloyed or partly covered metal was among them."}], "members": [{"member": "no strain", "note": "Its own record lists a doubt.", "r²SCAN+rVV10": 0.62, "PBEsol": 0.568, "RPBE": 0.43}, {"member": "1.5% of biaxial tension", "note": "Its own record lists a doubt.", "r²SCAN+rVV10": 0.402, "PBEsol": 0.357, "RPBE": 0.243}, {"member": "3% of biaxial tension", "note": "Its own record lists a doubt, and the adatom is only metastable on the surface. A rearranged structure has an adsorption energy of -6.18 eV in r²SCAN+rVV10.", "r²SCAN+rVV10": 0.232, "PBEsol": 0.218, "RPBE": 0.14}], "agreement": {"margin": 0.02, "all methods": {"on_each_member's_sign": {"agree": 3, "disagree": 0}, "on_each_pair's_order": {"agree": 3, "disagree": 0}}, "PBEsol against r²SCAN+rVV10": {"on_each_member's_sign": {"agree": 3, "disagree": 0}, "on_each_pair's_order": {"agree": 3, "disagree": 0}, "mean_difference": -0.037, "mean_absolute_difference_as_percent_of_the_mean_size": 8.9, "mean_absolute_difference_in_changes_between_members_as_percent_of_their_mean_size": 9.8}, "RPBE against r²SCAN+rVV10": {"on_each_member's_sign": {"agree": 3, "disagree": 0}, "on_each_pair's_order": {"agree": 3, "disagree": 0}, "mean_difference": -0.147, "mean_absolute_difference_as_percent_of_the_mean_size": 35.2, "mean_absolute_difference_in_changes_between_members_as_percent_of_their_mean_size": 25.3}}}]}